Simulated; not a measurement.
{"formula": "WO3", "space_group": "P2_1/c", "property": "core-level shift in X-ray photoemission", "of": {"line": "W 4f", "reference": "tungsten, in space group 229"}, "method": {"name": "r²SCAN without spin–orbit coupling, with a core electron taken out of one atom in a supercell of 64 atoms, and the valence electrons relaxed (ΔSCF). Our own script subtracts the reference crystal's result", "program": "VASP 6.6.1, with our DFT code and pydefect 0.10.1 for a charged supercell's images", "known_error": "In our tests on 16 lines of oxides with a gap, 11 shifts were 0.4 to 1.5 eV above the measured ones, by 1.1 on average, and the others, which were Ti's and those of the narrow-gap Bi₂O₂Se, were up to 0.8 below them."}, "notes": ["The hole leaves the supercell charged. The screening part includes a correction of +0.41 eV for its periodic images, with the electrons' permittivity of 4.6 to 6.0 that our DFT code gives in r²SCAN.", "Counted from the valence band's top, as the known error's measurements of such crystals are too, a shift tells as much of that top as of the atom's charge. Counted from the Fermi level, as most spectra are, the line would lie higher by up to that top's real distance from the conduction band. The top is r²SCAN's, whose error differs between kinds of state, so a small shift between two crystals with unlike tops may be the functional's.", "A positive shift is a higher binding energy than the reference's. The initial-state part is from the level's depth in the ground state, and the screening part is positive where the hole is screened less well than in the reference. Satellites, vibrations and surfaces are left out.", "The level's depth is from the crystal's own cell, and the screening part from two runs of the supercell with the same settings, with the hole and without. There the hole's atom is a species of its own, and the others may have softer PAW files.", "The reference was calculated at its measured structure.", "The remaining notes are on the crystal's structure and ground state.", "The gap in r²SCAN is typically 20 to 30% too narrow, by our tests."], "values": {"binding_energy_from_the_valence_band_top_eV": 33.05, "binding_energy_shift_eV": 1.65, "initial_state_part_eV": 0.21, "screening_part_eV": 1.44, "counted_from": "the valence band's top", "reference_counted_from": "the Fermi level"}, "structure": {"cell": {"a": 5.285, "b": 5.193, "c": 7.741, "beta": 91.37}, "sites": [["W", "4e", 0.2458, 0.2351, 0.2139], ["O", "4e", 0.0394, 0.5371, 0.2827], ["O", "4e", 0.2482, 0.1848, 0.4941], ["O", "4e", 0.4688, 0.5314, 0.7173]], "relaxed_in": "r²SCAN", "starting_structure": "a calculated one from the Materials Project"}, "ground_state": {"method": "r²SCAN", "program": "our DFT code", "energy_above_hull_meV_per_atom": 0, "magnetic_order": "none"}, "run_times": {"this_property": ["Our DFT code, r²SCAN DFPT permittivity and Born charges with their ground state (16 atoms, 90 k-points, 240-point k-mesh for the field's response in a reduced basis): 3.4 min on 16 vCPUs (Intel Xeon).", "pydefect, image-charge correction: 2 s on 4 vCPUs (AMD EPYC).", "Its runs, timed or not, include those on its reference."]}}